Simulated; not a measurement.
{"what": "One Ar atom of 50 eV hits bare Cu(111), after adding 9.1 Cl per nm², along the normal, as an ion from a plasma would", "aimed_at": "point 2 of an evenly scattered sequence", "series": "Other records change one of the energy, the projectile, the angle, the aim and the surface.", "method": "Born–Oppenheimer dynamics on r²SCAN forces from plane-wave PAW DFT in VASP, at a cutoff of 400 eV, with the PAW files Cu, Cl_h and Ar_GW, the Γ point, Gaussian smearing of 0.2 eV and no dipole correction. Our script moved the atoms by velocity Verlet, with a varying time step. The slab was relaxed in r²SCAN, to forces of 0.04 eV/Å, and starts at rest, with no thermal or zero-point motion. The Ar arrives as a neutral atom with 50 eV far from the surface, and stands for an ion that has been neutralised on its way in. The atoms at the slab's back are on weak springs, with friction and a mass of at least 16 daltons, so that they take up the shock as a deep solid would. Atoms over 5.6 Å to the side of the first contact have a weaker friction, which takes up what would have spread sideways, unless the projectile has touched them or they're off their sites. Spin-polarised states are tried as atoms come loose, but only for H and for those with two or more unpaired electrons when free, and not always for fast ones, which can be taken out from 1 Å beyond a bond's length. If a trial's state is lower, and the atom or group that gains the moment is loose, that gets the difference back as motion, having been pulled back by too high a state. Otherwise the difference is lost. Whatever comes clear of the slab is taken out of the cell, and its energy is corrected for the rest of its way by calculating it and the slab apart. The run ends 60 fs after the last atom had 1 eV or was on its way out, or at a limit of time or steps. It goes on for up to 510 fs after the hardest collision while a halogen, or a projectile heavier than He, is driven in and most of the energy is potential, since it may then rebound. This one first stopped at 254 fs, and was continued in case a displaced atom had been slow only at its turning point. If a bond has changed, an atom other than H is over 2 Å from its place, or the slab has gained or lost an atom, it's then relaxed with its back held, which is a sudden quench.", "surface": "The slab was cut from the bulk crystal, with 5 atomic layers. The lowest 2 are held at the bulk's places. The modified layer is the lowest of 12,209 structures that a search on learned potentials tried, of which r²SCAN+rVV10 in our DFT code relaxed and ranked the best. It needn't be the form that a plasma leaves. For this impact it was repeated sideways, to 3 times the area. The cell is Cu₁₈₀Cl₁₈, over 198 Å², and 10.1 Å thick. Here only 36 atoms count as its back, and the rest are free. Before the impact, as judged by distance, 18 of the cell's 18 Cl atoms are already bonded to the host.", "known_errors": "This is one trajectory, and no yield or mean. The first collision changes smoothly with the aim and the energy, but what leaves and what damage stays can change wholly with a shift of a few tenths of an Å, as a real surface's vibrations would bring. The surface is undamaged, where one under a plasma is soon disordered. The electrons stay in their ground state, so an ion's neutralisation energy and any heating of the electrons are left out. Along the part of its path that lies no more than 1 Å outside the slab, Lindhard and Scharff's formula puts the projectile's loss to them at 3.5 eV (7% of its energy), which is only a rough guide for so slow an atom. The usual cells' sizes and frictions were tested with the learned potential NEP89 and a ZBL repulsion, on 780 impacts of Ar at 25 to 75 eV on 13 surfaces, against cells of about 800 to 1,500 atoms, which for the amorphous ones were wider but no deeper. The projectile's fate was the same in 97%, and the energy that it kept differed by a mean 0.4% of the impact's. Where either cell lost an atom off its top, both lost as many in about 70%. The counts of broken bonds differed by 28% of their mean. This sort of impact hasn't been checked against measurements.", "doubts": ["Some of these results are doubtful; see the notes after them."], "depths": "Depths count down from the host's top, which is the highest atom of its own elements in the slab at rest, outside any loose molecule, and are negative above that. Bonds are judged by distance.", "first_atoms_near_the_line_of_flight_in_r²SCAN": [{"atom": "Cu", "depth_Å": 0.5, "off_the_line_by_Å": 0.3, "bonded_to": "9 Cu", "its_shortest_bond_Å": 2.45, "Bader_charge_e": 0.06}, {"atom": "Cu", "depth_Å": 2.46, "off_the_line_by_Å": 1.3, "bonded_to": "12 Cu", "its_shortest_bond_Å": 2.45, "Bader_charge_e": 0.02}, {"atom": "Cu", "depth_Å": 2.46, "off_the_line_by_Å": 1.41, "bonded_to": "12 Cu", "its_shortest_bond_Å": 2.45, "Bader_charge_e": 0.02}, {"atom": "Cu", "depth_Å": 2.46, "off_the_line_by_Å": 1.77, "bonded_to": "12 Cu", "its_shortest_bond_Å": 2.45, "Bader_charge_e": 0.02}], "outcome_in_r²SCAN": "The Ar is reflected, and keeps 4.12 eV (8.2% of its energy). Nothing else leaves within 536 fs. Once relaxed, atoms of the slab that have moved by over 1 Å: 4 Cu (the deepest began 2.5 Å beneath the host's top), of which 3 took a like atom's place. The furthest move is 2.48 Å. Bonds between its remaining atoms that are broken: 21 Cu–Cu and 2 Cu–Cl. New ones: 16 Cu–Cu and 2 Cu–Cl (2.44 to 2.62 Å).", "the_hardest_collision": {"about": "The step with the greatest force on the projectile, before anything had left. Its potential energy counts from the slab at rest and the projectile far away, and is a single point in each method on r²SCAN's structures. ", "fs": 22.6, "depth_Å": -0.58, "nearest_atom": "Cu", "distance_Å": 1.23, "r²SCAN_force_eV_per_Å": 131.5, "the_projectile's_kinetic_energy_eV": 7.59, "potential_energy_eV": {"r²SCAN": 31.3, "r²SCAN+rVV10": 31.04, "PBEsol": 30.46, "RPBE": 32.51}, "the_methods'_spread": "2.05 eV, which is 4% of the impact's energy", "potential_energy_in_tests_eV": {"r²SCAN with more k-points": 31.38}}, "starting_structure": {"about": "36 atoms at and beneath the first contact, relaxed in r²SCAN. All places are in Cartesian Å, with x and y from the aim, and z from the host's top. The line of flight crosses x = y = 0 at z = 3.57.", "cell": [[13.081, 7.553, 0.0], [-13.081, 7.553, 0.0], [0.0, 0.0, 24.1]], "atoms": ["Cl -2.18 -2.22 1.56", "Cl -0.36 3.15 1.57", "Cl 3.39 -1.11 1.57", "Cl -2.83 1.00 1.54", "Cl 0.92 -3.28 1.54", "Cl 2.76 2.11 1.54", "Cu -4.08 -2.58 0.00", "Cu -4.08 2.46 -0.07", "Cu -4.07 -0.07 -0.23", "Cu 2.46 -3.83 -0.22", "Cu -1.90 3.73 -0.23", "Cu -1.91 -3.84 -0.23", "Cu 2.46 3.71 -0.23", "Cu 4.65 -0.07 -0.23", "Cu 0.30 2.41 -0.41", "Cu 2.42 -1.31 -0.41", "Cu -1.86 -1.29 -0.42", "Cu -1.84 1.19 -0.42", "Cu 0.27 -2.54 -0.43", "Cu 2.43 1.16 -0.42", "Cu 0.29 -0.07 -0.50", "Cu -0.46 3.75 -2.32", "Cu 3.97 -1.32 -2.32", "Cu -2.65 -2.61 -2.32", "Cu -2.64 2.49 -2.34", "Cu 3.96 1.20 -2.35", "Cu -0.47 -3.87 -2.35", "Cu -2.62 -0.06 -2.41", "Cu 1.74 2.45 -2.41", "Cu 1.74 -2.57 -2.41", "Cu -0.45 1.22 -2.46", "Cu 1.77 -0.06 -2.46", "Cu -0.46 -1.34 -2.46", "Cu -1.16 -0.05 -4.49", "Cu 1.02 1.20 -4.48", "Cu 1.01 -1.31 -4.48"]}, "notes_on_the_results": {"doubts": ["The cell's close-packed rows meet their own images within 22 Å, so chains of collisions along them can meet, and throw off or displace atoms that a wide surface would keep."]}, "run_times": ["r²SCAN relaxation in VASP (198 atoms): 5,677 s on 32 vCPUs (Intel Xeon).", "single points of a free atom or molecule in VASP, in several spin states (r²SCAN) (1 atoms): 32 s on 16 vCPUs (AMD EPYC).", "a leg of a r²SCAN trajectory in VASP, 6 runs (199 atoms): 4,917 to 12,631 s each on 32 vCPUs (AMD EPYC, Intel Xeon).", "r²SCAN relaxation in VASP, after an impact, 2 runs (198 atoms): 8,342 to 13,565 s each on 32 vCPUs (AMD EPYC, Intel Xeon).", "single points in VASP (r²SCAN, r²SCAN+rVV10, PBEsol, RPBE), 3 runs (198 to 199 atoms): 1,547 to 3,755 s each on 32 vCPUs (AMD EPYC, Intel Xeon).", "single points of a free atom or molecule in VASP, in several spin states (r²SCAN, r²SCAN+rVV10, PBEsol, RPBE) (1 atoms): 54 s on 16 vCPUs (AMD EPYC).", "single point in VASP (r²SCAN), 3 runs (198 to 199 atoms): 3,082 to 4,642 s each on 32 vCPUs (AMD EPYC, Intel Xeon).", "r²SCAN single point in VASP, with Bader's charges by critic2 (198 atoms): 3,346 s on 32 vCPUs (AMD EPYC)."]}